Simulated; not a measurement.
{"series": "CH3* → CH2* + H* on C54-TiSi₂(111)", "what_changes": "the layer that covers the face", "about": "These values are gathered from the members' own records, and the series may have further members that aren't given here. A pair of members is compared in the methods that have both. The methods disagree on it if two put it in opposite orders, each by more than any stated margin, and it's otherwise too close to tell if one is within that margin. Signs are counted likewise. A percentage is null where the mean size is within the margin. Agreement between methods doesn't show that they're right.", "quantities": [{"quantity": "the top above the reactants, in eV", "methods_and_checks": ["Plane-wave PAW DFT. rev-vdW-DF2 made the structures and vibrations, from starts that learned potentials proposed, and r²SCAN+rVV10, optB88-vdW and RPBE are single points on those structures. optB88-vdW is close kin to rev-vdW-DF2, so their agreement shows little. RPBE has no dispersion, so it binds large fragments too weakly, to the slab and to each other. A star marks what is adsorbed. Energies are electronic, with no zero-point energy unless they say so. PET-MAD ran with D3 dispersion. A covered cell keeps its whole layer, and no barrier to getting through that is counted. Against 15 barriers of small molecules on Ru, Rh, Ir and NiAl, derived from measurements (three are those of functionals that match molecular beams, one of them RPBE), the mean absolute error was 0.41 eV (46% of the mean size) in rev-vdW-DF2, 0.50 (55%) in r²SCAN+rVV10, 0.35 (39%) in optB88-vdW and 0.16 (18%) in RPBE. On average rev-vdW-DF2 put the 7 from the gas 0.56 eV (77%) too low, the 5 splittings on the surface 0.29 eV (31%) too low and the 3 recombinations 0.28 eV (22%) too high. In rev-vdW-DF2, 29 differences between them of over 0.2 eV (0.87 on average) were 58% off, and 86% had the right sign. So rev-vdW-DF2 missed our pass mark (0.2 eV and 25%, with differences under 50% off and 85% right in sign). RPBE met it. Trends between faces are barely tested. No measured case had a halogen, a precursor or a large ligand, or was on Mo or a silicide. That check is of clean faces. Among spectators only two values were checked, water's binding among O on Ru and CO's barrier to burning among O on Rh (with 0.44 of a layer, against the measured 0.5), and the mean absolute error was 0.18 eV (20% of the mean size) in rev-vdW-DF2, 0.33 (37%) in r²SCAN+rVV10, 0.18 (21%) in optB88-vdW and 0.27 (30%) in RPBE. These are too few for a pass."], "members": [{"member": "none", "rev-vdW-DF2": 0.87, "r²SCAN+rVV10": 0.9, "optB88-vdW": 0.91, "RPBE": 0.96}, {"member": "CH3*, 14 in the cell, or 10.3 a nm²", "note": "Its own record lists doubts. ", "rev-vdW-DF2": 0.91, "r²SCAN+rVV10": 0.97, "optB88-vdW": 0.95, "RPBE": 0.95}], "agreement": {"margin": 0.05, "all methods but RPBE": {"on_each_member's_sign": {"agree": 2, "disagree": 0}, "on_each_pair's_order": {"agree": 0, "disagree": 0, "too_close_to_tell": 1}}, "all methods": {"on_each_member's_sign": {"agree": 2, "disagree": 0}, "on_each_pair's_order": {"agree": 0, "disagree": 0, "too_close_to_tell": 1}}, "r²SCAN+rVV10 against rev-vdW-DF2": {"on_each_member's_sign": {"agree": 2, "disagree": 0}, "on_each_pair's_order": {"agree": 0, "disagree": 0, "too_close_to_tell": 1}, "mean_difference": 0.045, "mean_absolute_difference_as_percent_of_the_mean_size": 5.1, "mean_absolute_difference_in_changes_between_members_as_percent_of_their_mean_size": null}, "optB88-vdW against rev-vdW-DF2": {"on_each_member's_sign": {"agree": 2, "disagree": 0}, "on_each_pair's_order": {"agree": 0, "disagree": 0, "too_close_to_tell": 1}, "mean_difference": 0.04, "mean_absolute_difference_as_percent_of_the_mean_size": 4.5, "mean_absolute_difference_in_changes_between_members_as_percent_of_their_mean_size": null}, "RPBE against rev-vdW-DF2": {"on_each_member's_sign": {"agree": 2, "disagree": 0}, "on_each_pair's_order": {"agree": 0, "disagree": 0, "too_close_to_tell": 1}, "mean_difference": 0.065, "mean_absolute_difference_as_percent_of_the_mean_size": 7.3, "mean_absolute_difference_in_changes_between_members_as_percent_of_their_mean_size": null}}}]}